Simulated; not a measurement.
{"formula": "Ce5ON4", "space_group": "Immm", "property": "electric field gradients and quadrupole couplings", "method": {"name": "r²SCAN", "program": "dft", "known_error": "In our tests on 74 crystals, none a known magnet or with a U, 83 quadrupole couplings lay typically 10% from the measured ones, but small ones can be far off, and in four salts with nearly degenerate d orbitals Fe's Mössbauer splittings were mostly 1.6 to 3 times too large."}, "notes": ["The gradients are for atoms at rest. Vzz is the tensor's principal value of largest size. A coupling is the size of eQVzz/h, for the isotope's tabulated quadrupole moment Q (Stone, IAEA, INDC(NDS)-0833, 2021). A site's number counts its element's sites in the structure's order.", "Spin–orbit coupling is left out, which can move the gradients at and beside Ce. In our tests it moved some heavy elements' by next to nothing, and Bi's in Bi₂Se₃ by over half.", "The gradients are those of the magnetic state, whose order, uneven filling of the orbitals or slight distortion can give a site a gradient or an asymmetry that the structure's symmetry forbids. Where it makes a site's atoms differ, the largest is given. An NQR line leaves out the hyperfine field of that order, which would split it.", "The remaining notes are on the crystal's structure and ground state.", "r²SCAN leaves the 4f electron of trivalent Ce at the Fermi level, which can make an insulator a metal. A partly filled 4f shell has several states in r²SCAN, and a calculation can end in one that is up to 0.1 eV per atom above the lowest.", "r²SCAN can give a metal moments that are too large, or that the real one lacks, and can choose the wrong order."], "caution": "Some of these results are doubtful; see the notes after them.", "structure": {"cell": {"a": 3.586, "b": 5.085, "c": 17.937}, "sites": [["Ce", "2a", 0, 0, 0], ["Ce", "4i", 0, 0, 0.2], ["Ce", "4i", 0, 0, 0.3981], ["O", "2d", 0.5, 0, 0.5], ["N", "4j", 0.5, 0, 0.0992], ["N", "4j", 0.5, 0, 0.3021]], "relaxed_in": "r²SCAN", "starting_structure": "a calculated one from the Alexandria database"}, "values": {"sites": {"Ce1": {"Vzz_1e21_V_per_m2": null}, "Ce2": {"Vzz_1e21_V_per_m2": null}, "Ce3": {"Vzz_1e21_V_per_m2": null}, "O": {"Vzz_1e21_V_per_m2": -0.21, "asymmetry": 0.57, "isotope": "17O", "quadrupole_coupling_size_MHz": 0.129, "highest_NQR_line_MHz": 0.037}, "N1": {"Vzz_1e21_V_per_m2": 0.24, "asymmetry": 0.13, "Vzz_axis": "along b (towards a neighbouring Ce)", "isotope": "14N", "quadrupole_coupling_size_MHz": 0.119, "highest_NQR_line_MHz": 0.093}, "N2": {"Vzz_1e21_V_per_m2": 0.1, "asymmetry": 0.92, "Vzz_axis": "along b (towards a neighbouring Ce)", "isotope": "14N", "quadrupole_coupling_size_MHz": 0.052, "highest_NQR_line_MHz": 0.051}}}, "ground_state": {"method": "r²SCAN", "program": "dft", "energy_above_hull_meV_per_atom": 4, "magnetic_order": "antiferromagnetic", "kind_of_order_is_decided_in_this_method": false}, "notes_on_the_results": {"notes": ["In 10²¹ V/m², Vzz comes out as +14.8 (asymmetry 0.00) at Ce1, −1.19 (asymmetry 0.61) at Ce2 and −6.22 (asymmetry 0.26) at Ce3. That isn't given as a value, since the f shell may be partly filled, and this calculation can't be relied on for which of its orbitals are filled.", "At N1, a coarser mesh of k-points changes the gradient by 5%.", "At N2, a coarser mesh of k-points changes the gradient by 9%.", "By Löwdin's projections, N1's p orbital along the axis of Vzz holds 1.36 electrons, and the two across it 1.36 each on average; N2's p orbital along the axis of Vzz holds 1.36 electrons, and the two across it 1.36 each on average. These counts move charge from anions to cations, so they compare only between sites with like neighbours, and to about 0.03 electron. In our tests an imbalance of under 0.2 electron followed the gradient poorly.", "At O, a coarser mesh of k-points may change the gradient by up to a quarter, or by 0.04 × 10²¹ V/m² where it is small.", "Where the asymmetry is near 1, Vzz's sign and axis say little.", "The remaining notes are on the crystal's structure and ground state.", "The magnetic order is undecided, since the lowest states are too close to rank with confidence."]}, "run_times": {"this_property": ["r²SCAN single point with electric field gradients, 2 runs (20 atoms, spin-polarised): 4.0 min (252 k-points) and 5.1 min (594 k-points) on 16 vCPUs (Intel Xeon).", "r²SCAN single point (20 atoms, 400 k-points, spin-polarised): 7.0 min on 16 vCPUs (Intel Xeon).", "Together these used 4.3 vCPU-hours."]}}